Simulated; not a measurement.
{"formula": "La6ZnSe5", "space_group": "C2/m", "property": "optical response and colour of a metal", "method": {"name": "r²SCAN+rVV10", "program": "dft", "known_error": "In our tests on 21 metals, its reflectance near 633 nm missed the measured one by 4 percentage points in the median, but by 19 to 28 in copper, TiN and AuAl₂, and in an earlier test by 38 in VN."}, "notes": ["The spectrum is that of independent particles, without local fields or spin–orbit coupling. The free electrons' damping isn't calculated, but taken as 0.1 eV. The transitions between bands are smeared by 0.1 eV, and their lifetimes, which would smooth peaks and dips, are left out.", "A reflectance is a flat surface's at normal incidence, and the colour is that of its mirror reflection in daylight. They and ε are means over polarisations. The film is free-standing and has that mean ε, and the sunlight is AM1.5G. The sphere is far smaller than the wavelength, and a value for a range is a mean over photon energy. The dip is the lowest clear local minimum from 390 to 750 nm, and its place is only rough.", "r²SCAN+rVV10 misplaces the f levels of La, so the transitions from or to them are unreliable.", "The lowest plasmon is taken as the first energy at which ε₁ rises through zero with an ε₂ under 2, or under 5 if that zero is sharp. The strongest peak of energy loss can lie far higher. Over 8 eV ε₁ often grazes zero, so the plasmon can be many eV wide, and another zero could have counted. Its energy hasn't been tested against measurement."], "values": {"unscreened_plasma_energy_of_free_electrons_eV": 2.54, "least_unscreened_plasma_energy_over_polarisations_eV": 2.39, "polarisation_of_plasmon_and_onset": "none, as they are those of the mean ε", "lowest_plasmon_eV": 11.49, "interband_onset_eV": null, "reflectance_percent": {"450 nm": 18, "550 nm": 25, "633 nm": 41, "650 nm": 43}, "permittivity_at_633_nm": {"ε1": -1.7, "ε2": 5.0}, "dip_in_reflectance": {"wavelength_nm": 470, "reflectance_percent": 16}, "interband_ε2": {"0.5 eV": 36, "0.75 eV": 39, "1 eV": 32, "1.25 eV": 15, "1.5 eV": 7.4, "2 eV": 4.7, "3 eV": 4.4, "5 eV": 7.0}, "plasmonic_quality_−ε1/ε2_at_633_nm": 0.34, "colour_CIELAB": {"L*": 59, "a*": 14, "b*": 15, "C*": 21}, "sunlight_absorbed_by_an_opaque_piece_percent": 53, "daylight_through_a_10_nm_film_percent": 67, "width_of_hyperbolic_range_eV": 0.0, "absorption_of_a_small_sphere_in_water_um2_per_um3": {"400 to 700 nm": 26, "700 to 1350 nm": 13}, "mean_interband_ε2_from_800_to_2500_nm": 26}, "structure": {"cell": {"a": 7.503, "b": 12.966, "c": 7.472, "beta": 109.51}, "sites": [["La", "4i", 0.2482, 0, 0.7509], ["La", "8j", 0.2515, 0.3343, 0.7516], ["Zn", "2a", 0, 0, 0], ["Se", "2d", 0, 0.5, 0.5], ["Se", "4g", 0, 0.334, 0], ["Se", "4h", 0, 0.1681, 0.5]], "relaxed_in": "r²SCAN+rVV10", "starting_structure": "a calculated one from the Alexandria database"}, "ground_state": {"method": "r²SCAN+rVV10", "program": "dft", "energy_above_hull_meV_per_atom": 16, "magnetic_order": "none"}, "notes_on_the_results": {"notes": ["The free electrons' plasma energy is 2.54 eV (2.6 nearly perpendicular to the bc plane, 2.6 at 6° from c and 2.4 along b). The mean ε₁ first rises through zero at 0.51 eV, but with an ε₂ of 41 that is too damped to count as a plasmon. The lowest zero that is sharp, or has little loss, is the plasmon at 11.49 eV.", "Up to 8 eV, the mean ε₂ of the transitions between bands has a local peak of 8.3 at 5.2 eV. It is already over 1 at 0.3 eV, the lowest energy that is looked at, so no onset is given. A clear window, in which it stays under 1 just above the plasmon, is looked for only where the plasmon lies under 5 eV.", "At 633 nm, depending on the polarisation, the reflectance runs from 37 to 45%, a contrast of 8 points.", "Between 0.5 and 5 eV, a small sphere of it in water absorbs with its most prominent peak at 2.02 eV, where its cross-section for each volume is 38 μm² per μm³ and ε is −1.9 + 4.5i for the polarisation that absorbs most. The sphere's plasmon needs ε₁ near −3.5 and a small ε₂.", "From 0.40 eV to 0.88 eV, ε₁ is negative for one polarisation and positive for another, and that is the widest of several such stretches. But to count as hyperbolic it has to be larger in size than ε₂ in both, and no such range is 0.05 eV wide. Within that stretch it comes nearest at 0.52 eV, where ε is −7.5 + 39i at 51° from c and 8.7 + 48i along b."]}, "run_times": {"this_property": ["r²SCAN+rVV10 single point with independent-particle optics (12 atoms, 192 k-points, 48-point k-mesh for the optics, 246 bands, k·p interpolation between the k-points): 1.8 min on 16 vCPUs (AMD EPYC)."]}}